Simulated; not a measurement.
{"material": "amorphous InTaO₄ on monolayer MoS₂", "family": "amorphous insulators on monolayer channels", "design": {"channel": "MoS2", "host": "In", "guest": "Ta", "share": 0.5, "nitrogen": 0}, "what": "one periodic stack of amorphous InTaO₄ and monolayer MoS₂, with two interfaces", "formula": "In19Mo12Ta19H8O80S24", "method": "A stack is periodic, with one perfect trigonal prismatic sheet of 12 formula units between the two faces of a film of the insulator. The film was melted and quenched alone by the learned potential PET-MAD, with every mass set to 25 u, and four hydrogens on each face, which extra anions balance (two H₂O in an oxide). Restraints kept it within 21 Å, the anions apart, and each hydrogen on an anion near its face. That potential, with D3's dispersion, laid the sheet on the film and set the stack's height. Then r²SCAN+rVV10 relaxed its atoms for up to about eight steps at Γ, and r²SCAN at one other k-point lined up the sheet and the film's middle by the potentials at their atoms. The insulator's edges are medians over 6 cells of the glass alone, which PET-MAD quenched and r²SCAN relaxed. They are from PBE0 with 1/ε∞ of exact exchange, in one snapshot of PET-MAD's zero-point and 300 K vibrations. The sheet is cut from the 2H crystal, as r²SCAN+rVV10 relaxes that. Its edges are the free sheet's in HSE06, each moved as spin–orbit coupling moves r²SCAN's. The code is our DFT code, but for the crystal, the spin–orbit shifts and the glass's ε∞, which are VASP's.", "check_against_measurements": {"summary": "This method failed its check, against 20 barriers for holes by photoemission on MoS₂ and WS₂ of one or more layers. A change of insulator was 1.31 eV off (root mean square), where 0.5 was allowed and predicting no change gives 1.28. The values were 1.0 eV off, and the worst, one each of TiO₂ and ZnO, 2.5 eV. Three changes of channel on silica were 0.95 eV off, against 0.57. Six conduction edges by internal photoemission were from 0.4 eV too low to 1.4 eV too high. These figures are from before hydrogen was tethered to the anions in the melt. The channel's gap, which the barrier for electrons subtracts, is unchecked, as are the density, the permittivity and the bonds.", "properties": {}}, "caveats": ["The barriers rest on the dipoles of the film's faces, which the potential and the assumed amount of hydrogen set, and the standard errors leave that out. The potential feels no long-range field, and nothing keeps a film unpolarised. So a stack's barriers are for the film's middle, between faces whose own can differ by 2 eV. An insulator that is grown on a sheet may meet it quite differently, and its screening of the sheet's gap isn't included.", "A stack has a gap if r²SCAN gives it over 0.3 eV at its one k-point. The others are averaged in, and the mean is unsound if they are the majority.", "By our own rule, a cell is partly crystallised if its cations' strongest Bragg peak is over half a perfect crystal's. Glassy ones have 0.15 to 0.4 of it, and some lie between.", "The hybrid's gaps of these glasses can miss those of real films by about 2 eV either way. Silica's is 9.9 eV against a measured 8.9 (Afanas'ev and Stesmans, 2000).", "The quick quench leaves defects in some films, such as molecules of water, or silicon with under four anions."], "this_stack": {"electron_barrier_ev": 0.592, "hole_barrier_ev": 2.033, "r2scan_gap_at_one_k_point_ev": 1.954}, "mean_of_all_stacks": {"electron_barrier_ev": 0.655, "hole_barrier_ev": 1.969, "percent_with_a_gap": 100.0}, "partly_crystallised": false, "strongest_bragg_peak_of_the_cations": 0.239, "closest_pair_across_without_hydrogen": {"atoms": "S–O", "angstrom": 2.95}, "hydrogens_on_no_anion": 0, "oxygens_with_two_or_more_hydrogens": 1, "quench_ps": 15.3, "structure_from_learned_potential": {"lattice_angstrom": [[11.0, 0.0, 0.0], [-5.5, 9.526, 0.0], [0.0, 0.0, 26.765]], "sites_fractional": [["Mo", 0.1652, 0.6592, 0.0572], ["S", 0.8318, 0.3253, 0.999], ["S", 0.8317, 0.3264, 0.1152], ["Mo", 0.3317, 0.9926, 0.0572], ["S", 0.999, 0.6599, 0.999], ["S", 0.9978, 0.6591, 0.1152], ["Mo", 0.1655, 0.1599, 0.0573], ["S", 0.8319, 0.8261, 0.9992], ["S", 0.8313, 0.8266, 0.1149], ["Mo", 0.3311, 0.4926, 0.0571], ["S", 0.9993, 0.1603, 0.9993], ["S", 0.9988, 0.1601, 0.1153], ["Mo", 0.4973, 0.8253, 0.0573], ["S", 0.165, 0.4929, 0.9991], ["S", 0.1652, 0.4933, 0.1154], ["Mo", 0.4976, 0.3251, 0.0567], ["S", 0.1655, 0.9933, 0.9993], ["S", 0.1652, 0.9932, 0.1154], ["Mo", 0.664, 0.6587, 0.057], ["S", 0.3311, 0.326, 0.999], ["S", 0.3323, 0.3267, 0.1151], ["Mo", 0.832, 0.9934, 0.0572], ["S", 0.4975, 0.6592, 0.999], ["S", 0.4975, 0.6591, 0.1152], ["Mo", 0.6646, 0.1596, 0.0572], ["S", 0.3314, 0.826, 0.9992], ["S", 0.3313, 0.8261, 0.1153], ["Mo", 0.8314, 0.492, 0.0567], ["S", 0.4979, 0.1586, 0.999], ["S", 0.498, 0.1597, 0.1152], ["Mo", 0.9987, 0.8264, 0.0572], ["S", 0.6644, 0.4923, 0.9986], ["S", 0.6643, 0.4911, 0.1143], ["Mo", 0.9987, 0.3264, 0.0572], ["S", 0.6642, 0.993, 0.9997], ["S", 0.6645, 0.9928, 0.1152], ["Ta", 0.7716, 0.9991, 0.827], ["Ta", 0.1635, 0.7277, 0.6361], ["O", 0.2331, 0.251, 0.6928], ["O", 0.0589, 0.6578, 0.4264], ["Ta", 0.105, 0.9739, 0.5519], ["O", 0.121, 0.5756, 0.6836], ["O", 0.1065, 0.4545, 0.7745], ["Ta", 0.9256, 0.8084, 0.3014], ["In", 0.383, 0.231, 0.6406], ["O", 0.1425, 0.1024, 0.6118], ["O", 0.8555, 0.7783, 0.5769], ["O", 0.3707, 0.7226, 0.3342], ["O", 0.2796, 0.476, 0.6305], ["O", 0.5313, 0.3654, 0.6942], ["O", 0.2185, 0.4769, 0.2517], ["O", 0.1375, 0.8367, 0.7872], ["O", 0.5955, 0.9706, 0.5698], ["In", 0.5057, 0.289, 0.5242], ["In", 0.1676, 0.7039, 0.3582], ["O", 0.4029, 0.3471, 0.5772], ["Ta", 0.5, 0.858, 0.3849], ["O", 0.3193, 0.3022, 0.4446], ["O", 0.7966, 0.7045, 0.6862], ["O", 0.1234, 0.8155, 0.6938], ["O", 0.8902, 0.9629, 0.2865], ["In", 0.4762, 0.7319, 0.7439], ["O", 0.9997, 0.2539, 0.6841], ["O", 0.4719, 0.7132, 0.4283], ["O", 0.0213, 0.4961, 0.3327], ["O", 0.5009, 0.4959, 0.2859], ["O", 0.7103, 0.1364, 0.8367], ["Ta", 0.729, 0.784, 0.6403], ["O", 0.5637, 0.79, 0.2355], ["In", 0.3984, 0.327, 0.7543], ["In", 0.8603, 0.4404, 0.571], ["O", 0.8818, 0.351, 0.418], ["Ta", 0.8704, 0.5358, 0.4463], ["O", 0.9864, 0.9894, 0.7193], ["O", 0.8723, 0.8786, 0.8161], ["O", 0.2788, 0.096, 0.527], ["O", 0.431, 0.2698, 0.3489], ["Ta", 0.7062, 0.6613, 0.5344], ["O", 0.6597, 0.1858, 0.3761], ["O", 0.6042, 0.7957, 0.6827], ["In", 0.1741, 0.6315, 0.507], ["O", 0.5875, 0.9779, 0.4442], ["O", 0.0847, 0.8122, 0.3241], ["O", 0.8338, 0.4499, 0.6476], ["O", 0.7624, 0.3029, 0.7393], ["O", 0.3462, 0.8917, 0.3921], ["In", 0.4101, 0.6226, 0.272], ["O", 0.9211, 0.1368, 0.787], ["In", 0.5079, 0.8299, 0.508], ["O", 0.3213, 0.8366, 0.5003], ["In", 0.7423, 0.4916, 0.7052], ["In", 0.1997, 0.4402, 0.7023], ["O", 0.2161, 0.5009, 0.4523], ["Ta", 0.2926, 0.9551, 0.7395], ["O", 0.8855, 0.5967, 0.7618], ["O", 0.0702, 0.867, 0.4904], ["Ta", 0.8221, 0.3517, 0.3455], ["O", 0.7993, 0.9758, 0.8951], ["O", 0.1848, 0.0433, 0.4095], ["O", 0.0797, 0.5983, 0.5833], ["O", 0.6817, 0.6465, 0.204], ["O", 0.4883, 0.5242, 0.5001], ["Ta", 0.6002, 0.4642, 0.3337], ["O", 0.3204, 0.7804, 0.7476], ["O", 0.8991, 0.8898, 0.3751], ["In", 0.289, 0.9728, 0.4578], ["O", 0.136, 0.8573, 0.5949], ["O", 0.8578, 0.99, 0.6291], ["O", 0.8079, 0.6541, 0.4739], ["Ta", 0.6319, 0.209, 0.7888], ["In", 0.8222, 0.2626, 0.6661], ["O", 0.8926, 0.2243, 0.3225], ["In", 0.0947, 0.6344, 0.7573], ["O", 0.4937, 0.1407, 0.4709], ["O", 0.693, 0.8229, 0.5108], ["In", 0.9756, 0.9546, 0.4471], ["O", 0.6379, 0.0712, 0.6695], ["O", 0.3572, 0.817, 0.6293], ["O", 0.1484, 0.3509, 0.5355], ["O", 0.6931, 0.4818, 0.5551], ["O", 0.967, 0.1327, 0.4157], ["Ta", 0.2601, 0.2216, 0.3776], ["O", 0.9412, 0.7705, 0.2341], ["O", 0.2837, 0.1082, 0.763], ["Ta", 0.3193, 0.4641, 0.5658], ["In", 0.9482, 0.807, 0.7536], ["O", 0.7013, 0.3629, 0.4747], ["O", 0.7816, 0.492, 0.3821], ["In", 0.1198, 0.3721, 0.3128], ["O", 0.8121, 0.1734, 0.4905], ["O", 0.6173, 0.8569, 0.7975], ["O", 0.556, 0.3214, 0.8028], ["O", 0.5113, 0.1735, 0.5924], ["O", 0.3563, 0.6433, 0.5423], ["O", 0.9785, 0.0381, 0.522], ["O", 0.2731, 0.4112, 0.3702], ["O", 0.6995, 0.3716, 0.3014], ["O", 0.4894, 0.045, 0.7645], ["O", 0.7599, 0.6492, 0.3156], ["O", 0.9626, 0.4819, 0.5007], ["In", 0.8186, 0.0648, 0.5547], ["O", 0.6787, 0.9474, 0.3509], ["Ta", 0.6802, 0.1876, 0.4466], ["O", 0.5466, 0.5269, 0.3925], ["Ta", 0.8842, 0.0468, 0.3473], ["O", 0.384, 0.5125, 0.7472], ["Ta", 0.5035, 0.0139, 0.6225], ["In", 0.0243, 0.3101, 0.4672], ["O", 0.5929, 0.6527, 0.596], ["O", 0.1068, 0.1704, 0.3306], ["O", 0.8477, 0.2484, 0.5896], ["O", 0.3675, 0.0423, 0.6727], ["Ta", 0.0419, 0.1121, 0.6675], ["Ta", 0.3934, 0.5017, 0.4357], ["H", 0.8502, 0.7246, 0.2157], ["H", 0.6332, 0.5702, 0.2276], ["H", 0.6495, 0.7132, 0.2136], ["H", 0.624, 0.8625, 0.2586], ["H", 0.9193, 0.8742, 0.8458], ["H", 0.9714, 0.1019, 0.7672], ["H", 0.0201, 0.3683, 0.7816], ["H", 0.7715, 0.0043, 0.9251]]}, "structure_after_r2scan": {"lattice_angstrom": [[11.0, 0.0, 0.0], [-5.5, 9.526, 0.0], [0.0, 0.0, 26.765]], "sites_fractional": [["Mo", 0.1607, 0.6404, 0.0564], ["S", 0.8278, 0.3071, 0.9979], ["S", 0.8275, 0.3077, 0.1147], ["Mo", 0.3277, 0.9738, 0.0565], ["S", 0.9946, 0.6408, 0.9979], ["S", 0.9937, 0.6403, 0.1147], ["Mo", 0.1611, 0.1406, 0.0565], ["S", 0.8279, 0.8072, 0.9979], ["S", 0.8282, 0.8081, 0.1141], ["Mo", 0.3273, 0.4738, 0.0563], ["S", 0.9951, 0.1413, 0.9981], ["S", 0.9943, 0.1405, 0.1149], ["Mo", 0.4934, 0.8064, 0.0565], ["S", 0.1606, 0.4738, 0.9981], ["S", 0.1609, 0.474, 0.1149], ["Mo", 0.4942, 0.3071, 0.056], ["S", 0.1613, 0.9742, 0.998], ["S", 0.1609, 0.9737, 0.1148], ["Mo", 0.6609, 0.6405, 0.0562], ["S", 0.3271, 0.3071, 0.998], ["S", 0.328, 0.3075, 0.1147], ["Mo", 0.8283, 0.9743, 0.0562], ["S", 0.4939, 0.6404, 0.998], ["S", 0.4938, 0.6401, 0.1146], ["Mo", 0.661, 0.1413, 0.0564], ["S", 0.3272, 0.8069, 0.9981], ["S", 0.3273, 0.8068, 0.115], ["Mo", 0.8276, 0.4738, 0.056], ["S", 0.494, 0.1403, 0.9979], ["S", 0.4943, 0.141, 0.1147], ["Mo", 0.9945, 0.8074, 0.0562], ["S", 0.6609, 0.474, 0.9977], ["S", 0.6608, 0.4731, 0.114], ["Mo", 0.9943, 0.3073, 0.0565], ["S", 0.66, 0.9738, 0.9987], ["S", 0.6611, 0.974, 0.1146], ["Ta", 0.7715, 0.0055, 0.8279], ["Ta", 0.1642, 0.7331, 0.6367], ["O", 0.2319, 0.2558, 0.6936], ["O", 0.0615, 0.6664, 0.4266], ["Ta", 0.11, 0.9829, 0.5523], ["O", 0.1225, 0.5825, 0.6846], ["O", 0.107, 0.4571, 0.7748], ["Ta", 0.9272, 0.8134, 0.3018], ["In", 0.381, 0.2342, 0.6407], ["O", 0.1433, 0.1078, 0.613], ["O", 0.8542, 0.782, 0.578], ["O", 0.3765, 0.731, 0.3344], ["O", 0.2794, 0.4814, 0.6304], ["O", 0.529, 0.368, 0.6943], ["O", 0.2221, 0.4855, 0.2526], ["O", 0.1347, 0.839, 0.7868], ["O", 0.5969, 0.9769, 0.5696], ["In", 0.508, 0.2975, 0.5243], ["In", 0.1716, 0.7117, 0.3586], ["O", 0.4059, 0.3546, 0.5779], ["Ta", 0.505, 0.8665, 0.3847], ["O", 0.3242, 0.3108, 0.4452], ["O", 0.7921, 0.7075, 0.6864], ["O", 0.1211, 0.822, 0.6933], ["O", 0.8937, 0.9693, 0.2868], ["In", 0.4752, 0.7388, 0.7445], ["O", 0.9984, 0.2593, 0.685], ["O", 0.4767, 0.7215, 0.4288], ["O", 0.0248, 0.5037, 0.3332], ["O", 0.5006, 0.4993, 0.2866], ["O", 0.7095, 0.1424, 0.8354], ["Ta", 0.7262, 0.7887, 0.6406], ["O", 0.5709, 0.7928, 0.2344], ["In", 0.3968, 0.3315, 0.7548], ["In", 0.862, 0.4449, 0.5707], ["O", 0.8852, 0.3592, 0.4181], ["Ta", 0.8728, 0.5446, 0.4465], ["O", 0.9848, 0.9938, 0.7197], ["O", 0.868, 0.8792, 0.815], ["O", 0.2834, 0.1053, 0.5277], ["O", 0.4332, 0.2752, 0.351], ["Ta", 0.7071, 0.6672, 0.5345], ["O", 0.6627, 0.1937, 0.3768], ["O", 0.602, 0.8015, 0.6828], ["In", 0.1763, 0.6398, 0.5075], ["O", 0.5902, 0.9849, 0.4444], ["O", 0.0872, 0.8195, 0.3249], ["O", 0.8349, 0.4555, 0.6471], ["O", 0.7587, 0.3065, 0.7383], ["O", 0.35, 0.8991, 0.3922], ["In", 0.4148, 0.6313, 0.2717], ["O", 0.9267, 0.1425, 0.7893], ["In", 0.5104, 0.8365, 0.5076], ["O", 0.3243, 0.8451, 0.5012], ["In", 0.7401, 0.4948, 0.7044], ["In", 0.2, 0.4452, 0.7022], ["O", 0.2186, 0.5117, 0.4524], ["Ta", 0.2902, 0.9588, 0.7394], ["O", 0.8834, 0.5988, 0.7611], ["O", 0.0738, 0.8736, 0.4913], ["Ta", 0.8253, 0.3593, 0.3457], ["O", 0.7992, 0.9831, 0.8955], ["O", 0.1864, 0.0488, 0.4107], ["O", 0.0818, 0.6045, 0.5836], ["O", 0.6818, 0.6407, 0.2033], ["O", 0.4912, 0.5312, 0.5008], ["Ta", 0.6013, 0.47, 0.334], ["O", 0.3179, 0.7849, 0.7491], ["O", 0.9011, 0.8969, 0.3755], ["In", 0.2927, 0.9792, 0.4578], ["O", 0.1403, 0.8647, 0.5948], ["O", 0.8569, 0.9947, 0.6296], ["O", 0.8095, 0.6636, 0.4736], ["Ta", 0.6294, 0.214, 0.7883], ["In", 0.821, 0.2664, 0.6659], ["O", 0.8958, 0.2317, 0.3228], ["In", 0.0924, 0.636, 0.7585], ["O", 0.4978, 0.1466, 0.4727], ["O", 0.6983, 0.833, 0.5112], ["In", 0.9751, 0.9574, 0.4479], ["O", 0.6371, 0.0742, 0.669], ["O", 0.358, 0.8202, 0.63], ["O", 0.1537, 0.3582, 0.535], ["O", 0.6957, 0.4892, 0.5551], ["O", 0.9766, 0.1418, 0.4158], ["Ta", 0.2619, 0.2268, 0.3789], ["O", 0.9415, 0.7727, 0.235], ["O", 0.2821, 0.1115, 0.7634], ["Ta", 0.3235, 0.4725, 0.5659], ["In", 0.9462, 0.8097, 0.7532], ["O", 0.7029, 0.371, 0.474], ["O", 0.7848, 0.4989, 0.3823], ["In", 0.1233, 0.3797, 0.3135], ["O", 0.8172, 0.1819, 0.4903], ["O", 0.6173, 0.8662, 0.7974], ["O", 0.5527, 0.3254, 0.8027], ["O", 0.5146, 0.1807, 0.5926], ["O", 0.3588, 0.651, 0.5425], ["O", 0.9823, 0.0453, 0.5222], ["O", 0.2747, 0.4178, 0.3717], ["O", 0.7006, 0.3782, 0.302], ["O", 0.4889, 0.0507, 0.7628], ["O", 0.7595, 0.6564, 0.3165], ["O", 0.9644, 0.49, 0.5006], ["In", 0.8197, 0.0691, 0.5542], ["O", 0.6839, 0.9561, 0.3514], ["Ta", 0.6829, 0.1946, 0.4471], ["O", 0.549, 0.5341, 0.3934], ["Ta", 0.8903, 0.0555, 0.347], ["O", 0.3858, 0.5191, 0.7467], ["Ta", 0.5027, 0.0185, 0.622], ["In", 0.0294, 0.3181, 0.4667], ["O", 0.5905, 0.6582, 0.5956], ["O", 0.1113, 0.178, 0.3303], ["O", 0.8515, 0.2538, 0.5897], ["O", 0.3652, 0.0452, 0.672], ["Ta", 0.0398, 0.1172, 0.6682], ["Ta", 0.3957, 0.5106, 0.4355], ["H", 0.8503, 0.7228, 0.2166], ["H", 0.6297, 0.5643, 0.2266], ["H", 0.652, 0.7096, 0.2122], ["H", 0.6301, 0.8692, 0.2565], ["H", 0.9055, 0.8652, 0.8457], ["H", 0.974, 0.1039, 0.7695], ["H", 0.0241, 0.3692, 0.7837], ["H", 0.7483, 0.9782, 0.9259]]}, "definitions": "The barrier for holes is the channel's valence edge less the insulator's, and that for electrons is the insulator's conduction edge less the channel's. By our own rule, the glass's valence edge passes over one filled level for every 20 anions, which in oxides usually puts it 0.2 to 0.7 eV under the highest, and with nitrogen can put it further. Its conduction edge passes over up to as many empty levels that are spread over fewer than ten atoms.", "run_times": ["r²SCAN and HSE06 on the channel in our DFT code, 2 runs (3 to 12 atoms): 8 to 30 s each on 16 vCPUs (AMD EPYC, Intel Xeon).", "melt, quench and vibrations of the glass with PET-MAD, 6 runs (108 atoms): 1,815 to 2,124 s each on 4 vCPUs (AMD EPYC).", "r²SCAN relaxation of the glass in our DFT code, 6 runs (108 atoms): 241 to 476 s each on 16 vCPUs (AMD EPYC).", "levels of the glass in our DFT code, once with HSE06 and twice with dielectric-dependent PBE0, 6 runs (108 atoms): 308 to 527 s each on 16 vCPUs (AMD EPYC, Intel Xeon).", "melt and quench of the film with PET-MAD, 16 runs (126 atoms): 1,960 to 2,379 s each on 4 vCPUs (AMD EPYC).", "relaxation of the sheet on the film with PET-MAD and D3, 16 runs (162 atoms): 306 to 633 s each on 4 vCPUs (AMD EPYC, Intel Xeon).", "r²SCAN+rVV10 relaxation of the stack in our DFT code, 16 runs (162 atoms): 56 to 187 s each on 16 vCPUs (AMD EPYC, Intel Xeon)."]}